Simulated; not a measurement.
{"formula": "Mg2ZrCo", "space_group": "P4mm", "property": "plasma frequency and Fermi velocity", "method": {"name": "r²SCAN", "program": "The DFT code and BoltzTraP2 26.3.1", "known_error": "In our tests on 28 metals, its plasma frequencies missed the measured ones by 13% in the median and were mostly too high, most of all in the magnets Fe and FeSn, at 1.7 and 2.6 times the measured."}, "notes": ["BoltzTraP2 interpolated the bands from 594 irreducible k-points. The sums over the Fermi surface are at 300 K, without spin–orbit coupling, averaged over magnetic domains. The plasma frequency is Drude's, unscreened. All electrons are taken to have one mean free path λ, which isn't calculated. Correlations that make electrons heavier are left out.", "These are the figures of the magnetic order that is given, and can change much with that order.", "The remaining notes are on the crystal's structure and ground state.", "r²SCAN puts the magnetic metals Cr, Fe and Co too low in energy beside many of their compounds, so one that has been made can seem unstable, most of all where that element is among its competing phases.", "r²SCAN can give a metal moments that are too large, or that the real one lacks, and can choose the wrong order."], "caution": "The crystal's structure or ground state is in some doubt; see the notes after the results.", "structure": {"cell": {"a": 3.136, "c": 7.814}, "sites": [["Mg", "1a", 0, 0, 0], ["Mg", "1b", 0.5, 0.5, 0.2903], ["Zr", "1a", 0, 0, 0.6025], ["Co", "1b", 0.5, 0.5, 0.7935]], "relaxed_in": "r²SCAN", "starting_structure": "a calculated one from the Alexandria database"}, "values": {"plasma_frequency_eV": 3.64, "rms_fermi_velocity_1e5_m_per_s": 4.74, "resistivity_times_mean_free_path_1e-16_ohm_m2": 19.3, "lowest_plasma_frequency_eV": 2.75, "highest_plasma_frequency_eV": 4.01, "resistivity_times_mean_free_path_along_best_axis_1e-16_ohm_m2": 16.1, "resistivity_times_mean_free_path_along_worst_axis_1e-16_ohm_m2": 31.8}, "ground_state": {"method": "r²SCAN", "program": "dft", "energy_above_hull_meV_per_atom": 105, "magnetic_order": "antiferromagnetic"}, "notes_on_the_results": {"notes": ["The plasma frequency is 4.01 eV in the ab plane and 2.75 along c, with a root mean square of 3.64. On their own k-mesh, these sums have 0.43 states per eV and atom at the Fermi level.", "The resistivity times λ is 16.1 × 10⁻¹⁶ Ω m² in the ab plane and 31.8 along c, with a harmonic mean of 19.3.", "The remaining notes are on the crystal's structure and ground state.", "In its magnetic order, a distortion strains the crystal by up to 0.7%, which is averaged out in the structure that is given."]}, "run_times": {"this_property": ["r²SCAN single point with band energies, 5 runs (8 atoms, 2,048 k-points, spin-polarised): from 46 s (bands at 320 k-points) to 68 s (bands at 224 k-points) on 16 vCPUs (AMD EPYC), summing to 4.5 min.", "BoltzTraP2, band interpolation and Boltzmann transport, 3 runs (8 atoms, 10 bands): from 5 s (224 irreducible k-points) to 6 s (594 irreducible k-points) on 4 vCPUs (AMD EPYC), summing to 17 s.", "Together these used 74 vCPU-minutes."]}}